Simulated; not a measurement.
{"formula": "Tl2ZrS3", "space_group": "P2_1/m", "property": "refractive index and optical absorption", "method": {"name": "r²SCAN+rVV10 by independent particles, moved to HSE06's gap, without excitons, local fields, phonons or spin–orbit coupling", "program": "dft", "known_error": "In our tests on 54 crystals with direct gaps over 1.2 eV, it missed the refractive index measured below the gap by 3% on average, while Abbe numbers were about a quarter too high, and absorption near the edge was often only half the measured."}, "notes": ["If p, d or f levels of Tl form a band edge, spin–orbit coupling mixes them, which can brighten a weak or forbidden transition, though not one that parity forbids, and can shrink the spread between polarisations.", "The onsets share the error of HSE06's gap. In our tests on 150 semiconductors to which it gave 1 to 4 eV, HSE06 missed the measured gap by 0.3 eV on average, and was up to about 1 eV too narrow in ionic ones.", "Coordinates of k are in the reciprocal axes of the conventional cell.", "The remaining notes are on the crystal's structure and ground state.", "Without spin–orbit coupling, a narrow gap in r²SCAN+rVV10 of a compound of Sb, Te, Hg or Tl can be too wide as well as too narrow."], "caution": "Some of these results are doubtful; see the notes after them.", "structure": {"cell": {"a": 7.897, "b": 3.77, "c": 10.273, "beta": 97.35}, "sites": [["Tl", "2e", 0.0628, 0.25, 0.1609], ["Tl", "2e", 0.7508, 0.25, 0.5032], ["Zr", "2e", 0.4118, 0.25, 0.8353], ["S", "2e", 0.1358, 0.25, 0.6916], ["S", "2e", 0.456, 0.25, 0.2873], ["S", "2e", 0.6896, 0.25, 0.0154]], "relaxed_in": "r²SCAN+rVV10", "starting_structure": "a measured one from the Crystallography Open Database"}, "values": {"refractive_index_at_long_wavelengths": 2.93, "electronic_permittivity": 8.59, "refractive_index_at_589_nm": 3.35, "refractive_index_at_589_nm_by_polarisation": {"at 31° from c": 3.3, "at 24° from a": 3.38, "along b": 3.39}, "birefringence_at_long_wavelengths": 0.064, "birefringence_at_589_nm": 0.089, "abbe_number": null, "onset_of_direct_absorption_at_1_per_μm_eV": 1.86, "onset_above_band_gap_eV": 0.44, "onset_of_direct_absorption_at_10_per_μm_eV": 2.68, "direct_absorption_at_589_nm_per_μm": 3.7, "efficiency_of_an_ideal_solar_cell_0.5_μm_thick_by_direct_absorption_percent": 20.0}, "ground_state": {"method": "r²SCAN+rVV10", "program": "dft", "energy_above_hull_meV_per_atom": 0, "magnetic_order": "none"}, "notes_on_the_results": {"notes": ["Every transition is moved up by 0.40 eV, which makes the least direct gap 1.43 eV, as in HSE06. That is also its band gap, to within 0.02 eV.", "The transition across r²SCAN+rVV10's least direct gap, at the zone-boundary point k = (0.5, 0, −0.5), is forbidden or nearly so: its Kane energy 2|p|²/m is under 0.01 eV. The first transition at that point whose mean Kane energy is 1 eV or more lies 1.35 eV higher.", "Direct absorption that is under 1 per μm, but can still matter in a thick piece, begins at the least direct gap of 1.43 eV.", "Some polarisation reaches 1 per μm at 1.74 eV, and at 2.38 eV all of them do, a spread of 0.65 eV. The first polarisation lies at 39° from a and the last at 32° from a, 72° apart.", "Up to 8 eV, the mean ε₂, smoothed, has peaks of 12 at 4.4 eV and 12 at 5.6 eV.", "Light of 589 nm lies above the direct gap, so the index there is the real part of a complex one, which we haven't tested and which can change fast with the wavelength. The mean index rises by 0.3494 from 656 to 486 nm, for an Abbe number of 6.7, which doesn't count, since the crystal absorbs at or near those wavelengths.", "Sunlight (AM1.5G) offers 32.1 mA/cm² above the band gap of 1.42 eV, of which a film 500 nm thick on a mirror, with no reflection at its front, absorbs 19.6. With only the radiative loss of a perfect absorber with that gap, a film's efficiency would be 20.0%."]}, "run_times": {"this_property": ["HSE06 single point with band energies (12 atoms, 70 k-points, bands at 8 k-points): 37 s on 16 vCPUs (AMD EPYC).", "r²SCAN+rVV10 single point with independent-particle optics, 2 runs (12 atoms, 60 k-points): 21 s (1 k-point for the optics, 29 empty bands) and 4.8 min (66 empty bands) on 4 vCPUs (AMD EPYC).", "Together these used 30 vCPU-minutes."]}}